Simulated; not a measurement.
{"formula": "RbNiNp2S4", "space_group": "Cmcm", "property": "magnetic ground state among collinear orders", "method": {"name": "r²SCAN", "program": "dft", "known_error": "On compounds of Ce, Yb and the actinides in our tests, it told rightly whether a magnet has a net moment or is an antiferromagnet in 29 of 41, and gave moments to 30 of 43 that have no magnetic order."}, "notes": ["The moments are spins alone, and a site's is that within a sphere whose radius is about 0.4 of its atom's shortest bond.", "A label such as S1 counts that element's sites, in the structure's order.", "The values with spin–orbit coupling rest on a further run, with no atom moved and the spins started along c. All the others leave it out. A small change in an actinide's spin doesn't show that the coupling matters little.", "The polarisation is averaged over about 0.1 eV.", "A partly filled 5f shell has several states in r²SCAN, and a calculation can end in one that is up to 0.1 eV per atom above the lowest, with another gap and another ranking of the magnetic orders. In our tests, r²SCAN's volumes for metals with moments on uranium, plutonium or americium ran from 6% too small to 15% too large.", "The moments on neptunium are the spins alone, without the orbital moment, which opposes the spin and is usually as large or larger. The real moments on neptunium, and their order, may be quite different, and in many such metals they vanish.", "Without a U, r²SCAN can turn an insulating sulfide or selenide with moments into a metal, as r²SCAN did GaV₄S₈ in our tests, though most such metals had no gap in HSE06 either.", "r²SCAN can give a metal moments that are too large, or that the real one lacks, and can choose the wrong order."], "caution": "Some of these results are doubtful; see the notes after them.", "values": {"magnetic_order": "ferrimagnetic", "kind_of_order_is_decided_in_this_method": true, "net_moment_μB_per_formula_unit": 7.0, "magnetisation_T": 0.43, "site_moments_μB": {"Ni": -0.64, "Np": 3.49, "S1": -0.05, "S2": -0.09, "S3": -0.06}, "spin_polarisation_at_fermi_level_percent": 100, "whole_band_gap_of_the_insulating_spin_eV": 0.94, "with_spin_orbit": {"sizes_of_spin_moments_μB": {"Ni": 0.58, "Np": 3.32}, "net_spin_moment_μB_per_formula_unit": 6.75}, "without_it_on_the_same_k_points": {"sizes_of_spin_moments_μB": {"Ni": 0.64, "Np": 3.49}, "net_spin_moment_μB_per_formula_unit": 7.0}, "list_of_orders": [{"order": "the ground state's order (spins opposed in all of the Ni–Np pairs at 3.31 Å, none of the Np–Np pairs at 4.10 Å, none at 4.15 Å, all of the Ni–Np pairs at 5.05 Å, none of the Np–Np pairs at 5.19 Å and none at 5.76 Å)", "energy_meV_per_magnetic_atom": 0}, {"order": "spins opposed in all of the Ni–Np pairs at 3.31 Å, none of the Np–Np pairs at 4.10 Å, all at 4.15 Å, all of the Ni–Np pairs at 5.05 Å, none of the Np–Np pairs at 5.19 Å and all at 5.76 Å", "energy_meV_per_magnetic_atom": 8.0}, {"order": "spins opposed in all of the Ni–Np pairs at 3.31 Å, all of the Np–Np pairs at 4.10 Å, none at 4.15 Å, none of the Ni–Np pairs at 5.05 Å, none of the Np–Np pairs at 5.19 Å and none at 5.76 Å", "energy_meV_per_magnetic_atom": 20}]}, "structure": {"cell": {"a": 4.013, "b": 13.985, "c": 13.664}, "sites": [["Rb", "4c", 0, 0.1009, 0.25], ["Ni", "4c", 0, 0.8344, 0.25], ["Np", "8f", 0, 0.3645, 0.0591], ["S", "4a", 0, 0, 0], ["S", "4c", 0, 0.4142, 0.25], ["S", "8f", 0, 0.2602, 0.614]], "relaxed_in": "r²SCAN", "starting_structure": "a calculated one from the Alexandria database"}, "ground_state": {"method": "r²SCAN", "program": "dft", "energy_above_hull_meV_per_atom": 5}, "notes_on_the_results": {"notes": ["By their coarse meshes of k-points, the list's energies can be several meV off.", "Spins are opposed in all of the Ni–Np pairs at 3.32 Å and in none of the Ni–Ni pairs at 4.01 Å. The pairs that S bridges at over 140° are Ni–S–Np at 5.06 Å (176°), all opposed; and Np–S–Np at 5.22 Å (150°) and 5.75 Å (180°), all parallel.", "This is the lowest state found from 21 collinear starts. The list's distances and energies, per Ni or Np atom, are from rougher runs with fewer k-points, on the structure relaxed from parallel spins. Some spins of a parallel start turned over by themselves, so there is no relaxed parallel state to compare with. The list leaves out further states, from +23 up.", "It is a half-metal, with its gap in the minority spin. DFT can miss strong correlation in the 5f bands of neptunium, so the real states at the Fermi level may be quite different."]}}